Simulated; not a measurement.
{"formula": "Zr8Co2Pd", "space_group": "C2/m", "property": "optical response and colour of a metal", "method": {"name": "r²SCAN", "program": "dft", "known_error": "In our tests on 21 metals, its reflectance near 633 nm missed the measured one by 4 percentage points in the median, but by 19 to 28 in copper, TiN and AuAl₂, and in an earlier test by 38 in VN."}, "notes": ["The spectrum is that of independent particles, without local fields or spin–orbit coupling. The free electrons' damping isn't calculated, but taken as 0.1 eV. The transitions between bands are smeared by 0.1 eV, and their lifetimes, which would smooth peaks and dips, are left out.", "A reflectance is a flat surface's at normal incidence, and the colour is that of its mirror reflection in daylight. They and ε are means over polarisations. The film is free-standing and has that mean ε, and the sunlight is AM1.5G. The sphere is far smaller than the wavelength, and a value for a range is a mean over photon energy.", "The lowest plasmon is taken as the first energy at which ε₁ rises through zero with an ε₂ under 2, or under 5 if that zero is sharp. The strongest peak of energy loss can lie far higher. Over 8 eV ε₁ often grazes zero, so the plasmon can be many eV wide, and another zero could have counted. Its energy hasn't been tested against measurement.", "The remaining notes are on the crystal's structure and ground state.", "r²SCAN puts the magnetic metals Cr, Fe and Co too low in energy beside many of their compounds, so one that has been made can seem unstable, most of all where that element is among its competing phases."], "structure": {"cell": {"a": 16.806, "b": 4.626, "c": 6.067, "beta": 110.68}, "sites": [["Zr", "4i", 0.0936, 0, 0.4816], ["Zr", "4i", 0.1788, 0, 0.012], ["Zr", "4i", 0.2999, 0, 0.6525], ["Zr", "4i", 0.4675, 0, 0.2284], ["Co", "4i", 0.3313, 0, 0.264], ["Pd", "2a", 0, 0, 0]], "relaxed_in": "r²SCAN", "starting_structure": "a calculated one from the Alexandria database"}, "values": {"unscreened_plasma_energy_of_free_electrons_eV": 2.3, "least_unscreened_plasma_energy_over_polarisations_eV": 2.11, "polarisation_of_plasmon_and_onset": "in the direction in which the crystal conducts best", "lowest_plasmon_eV": 15.32, "interband_onset_eV": null, "reflectance_percent": {"450 nm": 53, "550 nm": 53, "633 nm": 56, "650 nm": 57}, "permittivity_at_633_nm": {"ε1": -0.1, "ε2": 23}, "interband_ε2": {"0.5 eV": 69, "0.75 eV": 56, "1 eV": 45, "1.25 eV": 39, "1.5 eV": 32, "2 eV": 22, "3 eV": 18, "5 eV": 10}, "plasmonic_quality_−ε1/ε2_at_633_nm": 0.0, "colour_CIELAB": {"L*": 78, "a*": 1, "b*": 1, "C*": 1}, "sunlight_absorbed_by_an_opaque_piece_percent": 41, "daylight_through_a_10_nm_film_percent": 21, "width_of_hyperbolic_range_eV": 0.0, "absorption_of_a_small_sphere_in_water_um2_per_um3": {"400 to 700 nm": 13, "700 to 1350 nm": 4.1}, "mean_interband_ε2_from_800_to_2500_nm": 47}, "ground_state": {"method": "r²SCAN", "program": "dft", "energy_above_hull_meV_per_atom": 84, "magnetic_order": "none"}, "notes_on_the_results": {"notes": ["The free electrons' plasma energy is 2.30 eV (2.6 at 29° from c, 2.1 at 50° from a and 2.1 along b). The plasmon is given for light polarised in the direction in which the crystal conducts best. That polarisation's ε₁ first rises through zero at 0.80 eV, but with an ε₂ of 49 that is too damped to count as a plasmon. The lowest zero that is sharp, or has little loss, is the plasmon at 15.32 eV.", "For light polarised in the direction in which the crystal conducts best, the ε₂ of the transitions between bands is already over 1 at 0.3 eV, the lowest energy that is looked at, so no onset is given. A clear window, in which it stays under 1 just above the plasmon, is looked for only where the plasmon lies under 5 eV.", "At 633 nm, by axis, ε is −0.79 + 24i along b, −0.78 + 21i at 6° from c and 1.3 + 23i nearly perpendicular to the bc plane. Depending on the polarisation, the reflectance runs from 55 to 57%, a contrast of 2 points.", "The absorption of a small sphere of it in water has no strong, clear peak between 0.5 and 5 eV, but rises to 52 μm² per μm³ by 5 eV. The sphere's plasmon needs ε₁ near −3.5 and a small ε₂.", "From 1.35 eV to 2.23 eV, ε₁ is negative for one polarisation and positive for another, and that is the widest of several such stretches. But to count as hyperbolic it has to be larger in size than ε₂ in both, and no such range is 0.05 eV wide. Within that stretch it comes nearest at 1.55 eV, where ε is −2.9 + 33i at 37° from c and 2.7 + 32i along b."]}, "run_times": {"this_property": ["r²SCAN single point with independent-particle optics (11 atoms, 315 k-points, 194 bands, k·p interpolation between the k-points): 67 s on 16 vCPUs (AMD EPYC)."]}}